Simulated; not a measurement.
{"formula": "SrMgIn", "space_group": "C2/m", "property": "relaxed structure and formation energy", "method": {"name": "r²SCAN", "program": "dft", "known_error": "On alloys and other crystals with few anions or none in our tests, it missed measured formation enthalpies by 0.05 eV per atom and volumes by 1.5% on average. Its competing phases and elements may have used any of our builds. Put on one zero, their energies agreed within 0.13 meV per atom in nine of ten, but about one magnetic run in fifty ended in another state."}, "notes": ["A learned potential took the relaxation's first steps, and DFT finished it. No distortion of lower symmetry was looked for, except any that an order of spins or orbitals brings, so the crystal may be unstable against one.", "The hull is built from a list of measured and predicted phases of these elements, in the same method. Most of those were relaxed by a learned potential and then loosely by DFT, which in a few left the potential's cell as it was.", "The states at the Fermi level are averaged over about 0.1 eV.", "The formation energy is relative to fcc Sr (ferromagnetic in r²SCAN, unlike the real metal; the moments lower that metal by about 8 meV per Sr atom), hcp Mg and tetragonal In."], "values": {"formation_energy_eV_per_atom": -0.389, "energy_above_hull_meV_per_atom": 39, "cohesive_energy_eV_per_atom": 2.36, "band_gap_eV": 0.0, "states_at_fermi_level_per_eV_per_atom": 0.54, "unenhanced_sommerfeld_coefficient_mJ_per_K2_per_mol_of_atoms": 1.28, "density_g_per_cm3": 4.06, "volume_Å3_per_atom": 30.9, "magnetic_order": "none", "dimensions_of_bonding": 3, "is_polar": false, "nearest_neighbours_Å": {"Mg–In": 2.95, "Sr–In": 3.52}, "neighbours": {"Sr": "6 In at 3.52 to 3.91 Å, 6 Mg at 3.55 to 3.84 Å and 4 Sr (1 at 4.15, 1 at 4.27 and 2 at 4.36 Å)", "Mg": "3 In (2 at 2.95 and 1 at 3.11 Å), 1 Mg at 3.28 Å and 6 Sr at 3.55 to 3.84 Å", "In": "3 Mg (2 at 2.95 and 1 at 3.11 Å), 1 In at 2.97 Å and 6 Sr at 3.52 to 3.91 Å"}, "lowest_mixture_of_other_formulas": [{"formula": "Sr3Mg2In3", "space_group": "Cmcm", "share_of_atoms": 0.485, "formation_energy_eV_per_atom": -0.431, "structure_is_from": "Alexandria"}, {"formula": "Sr3Mg4In4", "space_group": "Immm", "share_of_atoms": 0.333, "formation_energy_eV_per_atom": -0.394, "structure_is_from": "Alexandria"}, {"formula": "Sr2Mg3In", "space_group": "R-3m", "share_of_atoms": 0.182, "formation_energy_eV_per_atom": -0.254, "structure_is_from": "Alexandria"}], "energy_above_that_mixture_meV_per_atom": -3}, "structure": {"cell": {"a": 11.975, "b": 5.058, "c": 8.227, "beta": 131.91}, "sites": [["Sr", "4i", 0.0507, 0, 0.3031], ["Mg", "4i", 0.3281, 0, 0.9043], ["In", "4i", 0.3402, 0, 0.294]], "relaxed_in": "r²SCAN", "before_relaxation": {"source": "a calculated one from the Alexandria database", "space_group": "C2/m", "cell": {"a": 11.979, "b": 5.133, "c": 8.189, "beta": 132.2}, "sites": [["Sr", "4i", 0.0472, 0, 0.2989], ["Mg", "4i", 0.3315, 0, 0.9001], ["In", "4i", 0.3378, 0, 0.291]]}}, "notes_on_the_results": {"notes": ["The crystal lies 39 meV per atom above another structure of this formula, one built by analogy with a form of SrMgPt, in space group P4/nmm. That structure has a formation energy of −0.428 eV per atom and 31.3 Å³ per atom, and is listed with 6 atoms in its primitive cell. On its own mesh of k-points, that structure's gap is zero in r²SCAN.", "No moments survive from a start with parallel spins."]}, "run_times": {"relaxation_and_ground_state": ["The learned potential PET-MAD, first guess at the structure, which DFT may not use (6 atoms): 10 s on 4 vCPUs (AMD EPYC).", "r²SCAN single point, 4 runs (6 atoms): from 12 s (180 k-points, light settings) to 25 s (180 k-points, spin-polarised, light settings) on 4 vCPUs (Intel Xeon), summing to 77 s.", "r²SCAN relaxation (6 atoms, 240 k-points, 6 steps): 33 s on 16 vCPUs (Intel Xeon).", "r²SCAN single point with band energies (6 atoms, 256 k-points, bands at 339 k-points): 13 s on 16 vCPUs (Intel Xeon).", "Together these used 18 vCPU-minutes."]}}